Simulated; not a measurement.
{"formula": "La2RhCu", "space_group": "P2_1/m", "property": "Bader charges", "method": {"name": "r²SCAN, with Bader's analysis of the density", "program": "our DFT code", "known_error": "In our tests on over 100 crystals, our DFT code's and VASP's mean charges of an element differed by 0.01 e in the median, and by about 0.3 e at most, in perchlorates, where our DFT code's match a calculation with all the electrons."}, "notes": ["A Bader charge is not an oxidation state: in a salt it's usually smaller, and in an alloy it also counts how the atoms share the space.", "Our own script averages the atoms' charges, and gives any maximum of the density on a bond between two like atoms of a non-metal or metalloid to those atoms.", "Electrons between the atoms, as in an electride, count as an atom's unless the density has a maximum there."], "structure": {"cell": {"a": 5.883, "b": 4.453, "c": 7.945, "beta": 110.63}, "sites": [["La", "2e", 0.2236, 0.25, 0.4376], ["La", "2e", 0.2321, 0.25, 0.9288], ["Rh", "2e", 0.6693, 0.25, 0.2865], ["Cu", "2e", 0.6466, 0.25, 0.787]], "relaxed_in": "r²SCAN", "starting_structure": "a calculated one from the Alexandria database"}, "values": {"mean_charges_e": {"La": 1.25, "Rh": -1.57, "Cu": -0.93}, "mean_basin_volumes_Å3": {"La": 23.9, "Rh": 27.4, "Cu": 22.1}}, "ground_state": {"method": "r²SCAN", "program": "our DFT code", "energy_above_hull_meV_per_atom": 16, "magnetic_order": "none"}, "run_times": {"this_property": ["Our DFT code, r²SCAN single point with Bader charges (8 atoms, 490 k-points): 20 s on 16 vCPUs (AMD EPYC)."]}}